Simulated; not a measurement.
{"formula": "SrCaAgBi", "space_group": "F-43m", "property": "lattice thermal conductivity", "of": {"temperature_K": 600}, "method": {"name": "the phonons' Boltzmann equation with three-phonon, four-phonon and isotope scattering but none by electrons, and wave-like tunnelling between branches, on forces from r²SCAN+rVV10", "program": "The DFT code, phono3py 4.13 and FourPhonon 1.3, with our own scripts for the force constants", "known_error": "In our tests near 300 K, some in PBEsol, crystals that were too anharmonic for this method or had imaginary modes came out at 0.3 to 4 times the measured value."}, "notes": ["Sr and Ca are ordered here on sites with like surroundings, over which a real sample may mix them at random. The conductivity is the ordered model's. Scattering by disorder is left out, so the disordered alloy's may be several times lower, above all where it mixes unlike masses.", "As calculated, the crystal has no gap, or one of under 0.1 eV. Heat that electrons carry, which is most of a good metal's, is left out, and so is their scattering of phonons.", "Wavevectors q are in the reciprocal axes of the conventional cell.", "The vibrations are calculated without spin–orbit coupling, which can shift them with such heavy atoms.", "The remaining notes are on the crystal's structure and ground state.", "The ground state's two gaps alone don't show whether spin–orbit coupling has inverted the bands."], "caution": "Some of these results are doubtful; see the notes after them.", "structure": {"cell": {"a": 7.789}, "sites": [["Sr", "4a", 0, 0, 0], ["Ca", "4b", 0.5, 0.5, 0.5], ["Ag", "4c", 0.25, 0.25, 0.25], ["Bi", "4d", 0.75, 0.75, 0.75]], "relaxed_in": "r²SCAN+rVV10", "starting_structure": "a calculated one from the Alexandria database"}, "values": {"conductivity_W_per_m_K": null}, "ground_state": {"method": "r²SCAN+rVV10", "program": "dft", "energy_above_hull_meV_per_atom": 102, "magnetic_order": "none"}, "notes_on_the_results": {"notes": ["The conductivity isn't settled, since in displacements as large as thermal motion's at 600 K the cubic forces are 33.4% of the harmonic ones, and we trust force constants of the lattice at rest only up to 30%. The fitted force constants give no imaginary phonon.", "Its phonons' widths are on average 13.1% of their frequencies, where we trust this perturbation theory only up to 8%. Without four-phonon scattering, whose calculated rates are unsure once they are so high, the mean width would be 8.4%. The solution itself came to 0.50 W/(m K), as a mean over directions. That and the figures below may be far off, and count as no values. In our tests, crystals that were too anharmonic mostly came out at 0.4 to 0.9 times their measured conductivities, but CuI at 4 times. The force constants were fitted to the forces in 84 randomly displaced supercells, without the long-range forces of Born charges, for which the crystal's gap in r²SCAN+rVV10 is too narrow.", "The heat capacity is 1.40 MJ/(m³ K). In displacements as large as classical thermal motion's, the cubic forces are 33% of the harmonic ones. The strongest bonds set that figure, which says little of a loosely held atom. Over all the modes, most of which carry little heat, the phonons' widths are on average 13.1% of their frequencies, and would be 8.4% without four-phonon scattering. Four-phonon collisions make 28% of the scattering of those that carry the heat.", "Half of the heat is carried by phonons below 29 cm⁻¹, and nine tenths below 111, in a spectrum that reaches 174 and whose widest gap runs from 122 to 138. Half is carried by free paths of over 9.3 nm, in modes that hold 0.87% of the heat capacity. Half is carried by phonons that are faster than 1.5 km/s, and half by those that live longer than 6.1 ps. These medians follow whichever modes still carry the heat, so more scattering can raise them.", "By frequency, in steps of 20 cm⁻¹ from zero, the shares of the heat are 29, 42, 6, 7, 2, 8, 0 and 4%, with 1% above 160. By branch, counted from the lowest at each wavevector, the first 6 carry 22, 28, 27, 1, 0 and 7%, and the other 6 together 16%.", "These are the 8 modes with the largest shares of the heat on this mesh of 3,375 wavevectors, each with its number of equivalent wavevectors, its frequency, speed and lifetime, and their joint share: branch 3 at q = (2/15, 0, 0), ×6, 19 cm⁻¹, 3.2 km/s, 32 ps, 8.9%; branch 2 at q = (2/15, 2/15, 0), ×12, 16 cm⁻¹, 1.7 km/s, 32 ps, 4.3%; branch 3 at q = (1/5, 1/15, 1/15), ×24, 30 cm⁻¹, 2.8 km/s, 6.4 ps, 4.0%; branch 3 at q = (2/15, 2/15, 0), ×12, 26 cm⁻¹, 3.0 km/s, 10 ps, 3.9%; branch 3 at q = (1/15, 1/15, 1/15), ×8, 16 cm⁻¹, 3.1 km/s, 9.2 ps, 3.5%; branch 2 at q = (1/5, 1/5, 1/15), ×24, 23 cm⁻¹, 1.4 km/s, 24 ps, 3.5%; branch 2 at q = (1/15, 1/15, 1/15), ×8, 10 cm⁻¹, 1.9 km/s, 20 ps, 2.8%; branch 1 at q = (1/15, 1/15, 1/15), ×8, 10 cm⁻¹, 1.9 km/s, 20 ps, 2.8%. The modes nearest Γ also stand for the longer waves that the mesh misses, so their shares, and those of the lowest frequencies, depend on the mesh. The four-phonon rates are sampled at random, so the lifetime and share of a mode that is scattered mostly that way can be far off.", "It would be 36% higher without four-phonon scattering, the same with one isotope of each element, and 1% lower by relaxation times, which treat every collision as resisting the flow. Tunnelling between modes gives 21% of it, or 0.11 W/(m K), which is left out of the shares of the heat above. Our own correction for the longest sound waves, which phono3py's mesh samples poorly, gives 8% of the conductivity. In grains of 100 nm, whose walls scatter every phonon, it is 0.44 W/(m K), or 88% as much. That includes 0.11 W/(m K) of tunnelling, which was calculated again with the walls' scattering added to the modes' widths. Of the heat in those grains, tunnelling aside, half is carried below 30 cm⁻¹ and nine tenths below 115, and the lowest three branches carry 72%. Tunnelling isn't calculated again for the mean values without four-phonon scattering and with one isotope of each element, but is held at 0.11 W/(m K).", "By the fitted force constants, the lowest optical mode at Γ is 58 cm⁻¹, with 71% of its kinetic energy on Ag and 27% on Bi; and the lowest mode of the waves that double the cell, at X, is 36 cm⁻¹, moving the atoms mostly across the wavevector, with 54% of its kinetic energy on Bi, 28% on Ag and 16% on Sr. Under 40 cm⁻¹ the fit can be off by tens of cm⁻¹, and can hide a weak instability. A mode can be low because its atoms are heavy, so these shares needn't show which atom is held most loosely.", "At 600 K its phonons are strongly damped. Heat then also shifts their frequencies, which is left out, and can change the value by a third or more.", "A separate calculation of its harmonic spectrum, by frozen waves, found no imaginary mode at its own wavevectors.", "The remaining notes are on the crystal's structure and ground state.", "In r²SCAN+rVV10, a gap as narrow as this crystal's is often half the real one, or less."]}, "run_times": {"this_property": ["Drawing of randomly displaced supercells: 1 s on 4 vCPUs (AMD EPYC).", "r²SCAN+rVV10 single point, 88 runs: from 11 s (16 atoms, 45 k-points) to 65 s (32 atoms, 4×4×4 k-mesh) on 16 vCPUs (AMD EPYC), summing to 35 min.", "phono3py and FourPhonon, phonon Boltzmann transport with three-phonon scattering and randomly sampled four-phonon processes, after a fit of force constants to given forces (4 atoms, 3,375 three-phonon q-points): 94 s on 16 vCPUs (AMD EPYC).", "Together these used 9.7 vCPU-hours."]}}